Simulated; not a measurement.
{"formula": "Ba3Mn2WO9", "space_group": "P-3m1", "property": "surface energy and work function", "of": {"face": "(1 0 -1 0)", "termination": "half a plane of O, with BaMnO at 0.84 Å, 2 O at 1.67 Å and BaWO at 2.46 Å beneath it as cut"}, "method": {"name": "r²SCAN on a slab", "program": "dft", "known_error": "In our r²SCAN tests on four faces of Fe and Ni, work functions were 0.25 to 1.0 eV too low, and Fe's mean surface energy matched measurement; other magnets' are untested."}, "notes": ["The slab was started in the crystal's magnetic order, and no other was tried at the face.", "The surface stress is rough: in our test on one face of a metal, it went from 0.8 to 1.9 N/m with the mesh and the thickness.", "The moments are sizes, for each element's outermost atoms, however deep those lie. Each is within a sphere whose radius is about 0.4 of its atom's shortest bond, so a change in that bond at the face changes the value by that alone.", "The cut leaves half of one plane on each side, and a face that ends in a whole plane can have very different values.", "The cut breaks 25.1 Ba–O (2.81 to 2.89 Å) and 10.0 Mn–O (1.96 to 2.15 Å) bonds per nm², for the two new faces together.", "In r²SCAN+U (U = 1.7 eV on Mn and 3 eV on W) the crystal is a metal. Here it's relaxed and cut without the U, which our slabs keep only for closed shells, or for magnets with a clear gap. The slab's d or f electrons may still have settled in other orbitals than the crystal's, which isn't checked directly.", "The slab's atoms weren't shaken in DFT, so any distortion that orders the orbitals at the face may have been missed. In our tests with a U on six faces whose ions have a choice of orbitals, shaking lowered two surface energies, by 12 and 23%.", "The slab is bare and stoichiometric. A learned potential (PET-OMat) chose its cut and starting positions, from which r²SCAN relaxed it. A reconstruction may have been missed, and no other thickness was tried.", "The values leave out spin–orbit coupling.", "The remaining notes are on the crystal's structure and ground state.", "Without a U, r²SCAN can turn an insulating oxide or halide with moments into a metal.", "r²SCAN can give a metal moments that are too large, or that the real one lacks, and can choose the wrong order."], "caution": "The crystal's structure or ground state is in some doubt; see the notes after the results.", "structure": {"cell": {"a": 5.689, "c": 7}, "sites": [["Ba", "1a", 0, 0, 0], ["Ba", "2d", "1/3", "2/3", 0.325], ["Mn", "2d", "1/3", "2/3", 0.8467], ["W", "1b", 0, 0, 0.5], ["O", "3e", 0.5, 0, 0], ["O", "6i", 0.1602, 0.8398, 0.6587]], "relaxed_in": "r²SCAN", "starting_structure": "a calculated one from the Alexandria database", "slab": {"atoms": 45, "thickness_A": 14.8, "surface_cell": {"a": 5.69, "b": 7.0, "gamma": 90.0}}}, "values": {"surface_energy_J_per_m2": 1.03, "work_function_eV": 3.95, "tensile_surface_stress_averaged_over_directions_N_per_m": -0.1, "outer_atoms_move_out_from_slab_middle_A": {"O": -0.06}, "moment_within_spheres_of_topmost_atoms_μB": {"Mn": 2.91}, "their_moment_within_spheres_in_the_crystal_μB": {"Mn": 3.41}}, "ground_state": {"method": "r²SCAN", "program": "dft", "energy_above_hull_meV_per_atom": 7, "magnetic_order": "ferromagnetic"}, "notes_on_the_results": {"notes": ["The remaining notes are on the crystal's structure and ground state.", "The Mn ions lie on a symmetry axis and, by a rough count from the net moment, may have their d level partly filled, and no run started from a Jahn–Teller distortion that alternates from ion to ion. So r²SCAN could have missed a gap that needs such a distortion, or an order of the orbitals or charges."]}, "run_times": {"this_property": ["The learned potential PET-OMat, first guess at the structure, which DFT may not use (15 atoms): 9 s on 4 vCPUs (Intel Xeon).", "The learned potential PET-OMat, screening and relaxations of candidate slabs, 3 runs (at most 96 atoms): from 1.9 min (1 face) to 4.8 min (12 faces) on 16 vCPUs (AMD EPYC), summing to 10 min.", "r²SCAN relaxation in a fixed cell, 5 runs (spin-polarised, cell with vacuum): from 45 s (30 atoms, 49 k-points, 6 steps) to 4.8 min (90 atoms, 21 k-points, 9 steps) on 16 vCPUs (AMD EPYC), summing to 13 min.", "r²SCAN single point, 10 runs (spin-polarised): from 23 s (15 atoms, 10×10×10 k-mesh) to 5.2 min (30 atoms, 680 k-points) on 16 vCPUs (AMD EPYC), summing to 27 min.", "r²SCAN single point with band energies, 3 runs (bands at 18 k-points, spin-polarised, cell with vacuum): from 3.5 min (45 atoms, 60 k-points) to 6.2 min (90 atoms, 40 k-points) on 16 vCPUs (AMD EPYC), summing to 15 min.", "Together these used 17 vCPU-hours.", "These runs were for 5 cuts of its faces together."]}}